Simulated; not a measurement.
{"what": "The passage of one He atom from the gas through monolayer 1H-MoS₂ with one Mo vacancy.", "series": ["Gases through monolayer 1H-MoS₂ with one Mo vacancy (the gas changes)", "He through openings in monolayer 1H-MoS₂ (the opening changes)", "He through sheets with one metal vacancy (the sheet changes)"], "method": "Plane-wave PAW DFT in VASP 6.6.1, with Gaussian smearing of 0.01 eV, and a correction of the energy for the cell's dipole. Structures, and every value that names no other method, are from r²SCAN+rVV10 on Γ alone, at its own lattice constant. Structures, paths and vibrations are on quicker settings (450 eV, coarser grids and softer datasets), and the values under energies are single points at 500 eV. At each minimum and top the next lower total moment was tried too. So was the next higher, if the free guest and the empty sheet have that much, if moments were opposed, or if the gap for turning a spin was under 1.2 eV. Where a low-lying state had two or more unpaired electrons on separate atoms, one start with those opposed was tried as well. The values of HSE06+D3(BJ), rev-vdW-DF2, RPBE+D3(0) are single points at those structures, from r²SCAN+rVV10's lowest spin state and any of another total within 0.4 eV, and not their own minima or saddles. HSE06's coarse exchange grid moves a helium atom's energy with its place, so each of its values counts from the lone atom at that same place. D3 is added by the library dftd3, with no three-body term. Each value under energies includes the change that r²SCAN+rVV10 gave on a shifted 2×2 k-mesh. The periodic cell is neutral, with one guest, and the sheet free-standing, with no substrate or field. Spin is collinear, with no spin–orbit coupling. Energies are static, with no zero-point or thermal terms, except where they say so.", "search": "The learned potential PET-MAD-S 1.6 proposed the structures. It relaxed the gas from 36 random places and turns within the sheet, each at a fixed height and within 2.0 Å of the defect's middle, and from ten above it. From 3 of the lowest of those in which the gas and the sheet stayed whole, it pulled the gas out to both sides, which gave 3 whole ways through. r²SCAN+rVV10 followed the lowest from end to end, by our own optimiser: each image was relaxed across the path, with a spring to its proposed place, and the saddles of any highest humps were then converged with no spring. A saddle's order was tested only in the gas's own vibrations. Minima were relaxed in r²SCAN+rVV10 with every atom free and the cell fixed. No way was tried on which the gas comes out in pieces or changes atoms with the sheet, and reactions weren't searched for, so a lower route or minimum may exist.", "lab_check": "This kind missed four of its five marks against measurements, in r²SCAN+rVV10, one of them only for want of two rates. The barriers out of bilayer silica's cage for Ar, Kr and Xe are 1% under, 11% over and 22% over those that we infer from release temperatures on Ru (Zhong et al., Adv. Funct. Mater. 29, 1806583), so their rise from Ar to Xe is 57% too steep. Ten wells on graphene are 19% deeper in all than values scaled from graphite's, and neon's twice as deep. Three wells' heights are within 4%. Of twelve measured limits on rates through perfect sheets, ten are met, and for two we have no rate. We found no measured barrier for a known vacancy, boundary or hole, so those are unchecked.", "known_errors": "The search can miss a lower path or minimum. Eight random cases were searched again, harder and from another seed: seven gave the same within 2 meV, and one a top 16% higher. In cells 1.8 times as large, three cases on graphene and h-BN had tops and wells within 7%. The other functionals are at the main one's lattice constant, so part of their spread is strain. In graphene and h-BN, RPBE gains about 0.8 eV for each Å by which the sheet's bonds lengthen in all, which can be most of a low barrier, and rev-vdW-DF2 a third of that. On the chalcogenides that turns the relaxations' noise into up to 0.01 eV, or all of helium's well. ", "definitions": "Energies count from the free, relaxed gas and the empty sheet, unless they say otherwise. The path runs from above the sheet to below it. A height is that of the gas's centre of mass over the sheet's middle plane, as that lies about the opening. A well is a minimum in which the gas is whole, and none of its atoms lies within 1.2 times their covalent radii's sum of one of the sheet's. A minimum that fails that test counts as bonded, but for a noble gas's. The energy that is simply called the well's is that of the lowest before the path's first hump, or where the faces are alike, of any deeper one after its last, whose mirror image would come first. One within the opening is any between the first and last humps, and can lie outside the sheet. The contacts are the shortest, and the tightest for the atoms' covalent radii, and needn't be whole shells. An element's widening is the mean move, away from the gas and within the sheet's plane, of its atom that is nearest to the gas and any up to 0.3 Å further.", "empty_sheet": {"cell": "Mo26S54", "lattice_constant_A": 3.176, "faces_are_alike": true, "widest_straight_channel_radius_to_the_nuclei_A": 1.91, "cell_moment_muB": 0, "gap_between_the_cells_levels_at_Γ_eV": {"r²SCAN+rVV10": 0.5, "HSE06+D3(BJ)": 0.9}, "about": "It was relaxed from the lowest form that an earlier search, in our DFT code, had found from starts near the plain cut. One whose atoms have hopped to other sites could be lower.", "largest_move_as_the_opening_relaxed_A": 0.08}, "free_gas": {"moment_muB": 0}, "energies": {"top_over_the_free_gas_eV": {"r²SCAN+rVV10": 1.43, "HSE06+D3(BJ)": 1.27, "rev-vdW-DF2": 1.37, "RPBE+D3(0)": 1.52}, "well_over_the_free_gas_eV": {"r²SCAN+rVV10": -0.011, "HSE06+D3(BJ)": -0.03, "rev-vdW-DF2": -0.016, "RPBE+D3(0)": -0.021}, "well_within_the_opening_over_the_free_gas_eV": {"r²SCAN+rVV10": 0.69, "HSE06+D3(BJ)": 0.6, "rev-vdW-DF2": 0.73, "RPBE+D3(0)": 0.77}, "top_over_the_well_eV": {"r²SCAN+rVV10": 1.45, "HSE06+D3(BJ)": 1.3, "rev-vdW-DF2": 1.38, "RPBE+D3(0)": 1.54}, "top_over_the_well_within_the_opening_eV": {"r²SCAN+rVV10": 0.74, "HSE06+D3(BJ)": 0.67, "rev-vdW-DF2": 0.64, "RPBE+D3(0)": 0.75}}, "agreement": {"top_over_the_free_gas": "The 4 functionals span 0.25 eV (17% of r²SCAN+rVV10's value), and agree on the sign.", "well_over_the_free_gas": "The 4 functionals span 0.019 eV (173% of r²SCAN+rVV10's value), and agree on the sign."}, "the_gas's_vibrations_per_cm": {"about": "Harmonic, with the sheet held still, and negative where imaginary. Those under about 100 are within the noise.", "at_the_top": [589, 599], "along_the_path": -298}, "what_zero_point_energy_would_add_to_the_top_eV": 0.074, "rates": {"about": "Passages a second through one opening, from the gas at 1 bar, by harmonic transition-state theory with no tunnelling: the prefactor times exp(−top/kT). The prefactor has the ideal gas's free energy, and its vibrations and zero-point energy, free and at the top, with the sheet held still and soft or imaginary modes taken as at least 50 cm⁻¹. It counts one saddle, however many alike there are, and assumes that the opening is empty, so it's rough, by a factor of ten or more. A method whose rate would exceed that at which the gas arrives at the channel is left out.", "at_25_C": {"the_gas's_entropy_J_per_mol_K": 126, "log10_of_arrivals_per_s": 8.9, "log10_of_the_prefactor_per_s": 6.1, "log10_of_the_rate_per_s": {"r²SCAN+rVV10": -18.1, "HSE06+D3(BJ)": -15.4, "rev-vdW-DF2": -17.1, "RPBE+D3(0)": -19.6}, "spread_in_decades": 4.2}, "at_400_C": {"the_gas's_entropy_J_per_mol_K": 143, "log10_of_arrivals_per_s": 8.8, "log10_of_the_prefactor_per_s": 6.5, "log10_of_the_rate_per_s": {"r²SCAN+rVV10": -4.2, "HSE06+D3(BJ)": -3.0, "rev-vdW-DF2": -3.8, "RPBE+D3(0)": -4.9}, "spread_in_decades": 1.9}}, "well_before_the_top": {"height_A": 4.71, "from_the_axis_A": 0.01, "closest_contacts_A": ["He to S 3.67", "He to S 3.68", "He to S 3.68"], "bader_charge_e": 0.0, "largest_move_of_a_sheet_atom_A": 0.0, "cell_moment_muB": 0, "gap_between_the_cells_levels_at_Γ_eV": {"r²SCAN+rVV10": 0.49, "HSE06+D3(BJ)": 0.9}}, "well_within_the_opening": {"height_A": 0.0, "from_the_axis_A": 0.0, "closest_contacts_A": ["He to S 2.54", "He to S 2.54", "He to S 2.54", "He to S 2.54", "He to S 2.54", "He to S 2.54"], "bader_charge_e": -0.07, "widening_A": {"S": 0.07}, "largest_move_of_a_sheet_atom_A": 0.08, "cell_moment_muB": 0, "gap_between_the_cells_levels_at_Γ_eV": {"r²SCAN+rVV10": 0.56, "HSE06+D3(BJ)": 0.97}}, "top_of_the_path": {"height_A": 1.55, "from_the_axis_A": 0.01, "closest_contacts_A": ["He to S 2.24", "He to S 2.24", "He to S 2.24"], "bader_charge_e": -0.04, "widening_A": {"S": 0.32}, "largest_move_of_a_sheet_atom_A": 0.37, "cell_moment_muB": 0, "gap_between_the_cells_levels_at_Γ_eV": {"r²SCAN+rVV10": 0.64, "HSE06+D3(BJ)": 1.04}, "energy_of_deforming_the_sheet_alone_eV": 0.48}, "path": {"about": "In r²SCAN+rVV10 on the quicker settings and the coarser mesh, with the smearing's entropy. Here energies count from the first image, in which the gas is already near the sheet, at about -0.01 eV from the free gas. The images include the saddles that were climbed. The others are only roughly relaxed, on springs, and can lie a few per cent over those. Of two humps that mirror each other only one was climbed. ", "images_height_A": [4.57, 4.04, 3.52, 3.0, 2.49, 1.97, 1.55, 0.91, 0.4, -0.09, -0.58, -1.11, -1.64, -2.17, -2.68, -3.19, -3.71, -4.2, -4.61], "images_eV": [0.0, 0.02, 0.14, 0.46, 0.95, 1.32, 1.42, 1.18, 0.81, 0.69, 0.94, 1.3, 1.42, 1.21, 0.77, 0.31, 0.08, 0.01, 0.0], "saddles": [{"height_A": 1.55, "eV": 1.42}]}, "structures": {"about": "Cartesian positions in Å, from r²SCAN+rVV10, of the guest and then of 24 of the sheet's atoms about its way.", "cell": [[14.29, 8.25, 0.0], [-14.29, 8.25, 0.0], [0.0, 0.0, 17.0]], "empty": ["Mo 3.17 -0.05 0.00", "S 4.79 -0.93 1.55", "S 4.79 -0.93 -1.55", "S -3.14 1.81 1.55", "S -3.14 1.81 -1.55", "S 1.66 -0.96 1.57", "S 1.66 -0.96 -1.57", "Mo -1.54 2.77 0.00", "S 0.00 1.91 1.57", "S 0.00 1.92 -1.57", "Mo 1.54 2.77 0.00", "S 3.14 1.81 1.55", "S 3.14 1.81 -1.55", "S 1.59 4.62 1.55", "S 1.59 4.62 -1.55", "Mo -1.63 -2.72 0.00", "S 0.00 -3.62 1.55", "S 0.00 -3.62 -1.55", "Mo 1.63 -2.72 0.00", "S 3.20 -3.69 1.55", "S 3.20 -3.69 -1.55", "Mo -3.17 -0.05 0.00", "S -1.66 -0.96 1.57", "S -1.66 -0.96 -1.57"], "well_before_the_top": ["He -0.01 0.00 4.71", "Mo 3.17 -0.05 0.00", "S 4.79 -0.93 1.55", "S 4.79 -0.93 -1.55", "S -3.14 1.81 1.55", "S -3.14 1.81 -1.55", "S 1.66 -0.96 1.57", "S 1.66 -0.96 -1.57", "Mo -1.54 2.77 0.00", "S 0.00 1.92 1.57", "S 0.00 1.92 -1.57", "Mo 1.54 2.77 0.00", "S 3.14 1.81 1.55", "S 3.14 1.81 -1.55", "S 1.59 4.62 1.55", "S 1.59 4.62 -1.55", "Mo -1.63 -2.72 0.00", "S 0.00 -3.62 1.55", "S 0.00 -3.62 -1.55", "Mo 1.63 -2.72 0.00", "S 3.20 -3.69 1.55", "S 3.20 -3.69 -1.55", "Mo -3.17 -0.05 0.00", "S -1.66 -0.96 1.57", "S -1.66 -0.96 -1.57"], "well_within_the_opening": ["He 0.00 0.00 -0.01", "Mo 3.20 -0.06 0.00", "S 4.81 -0.94 1.56", "S 4.82 -0.94 -1.56", "S -3.13 1.81 1.54", "S -3.13 1.81 -1.54", "S 1.72 -0.99 1.58", "S 1.72 -0.99 -1.59", "Mo -1.55 2.80 0.00", "S 0.00 1.98 1.58", "S 0.00 1.99 -1.59", "Mo 1.55 2.80 0.00", "S 3.13 1.81 1.54", "S 3.13 1.81 -1.54", "S 1.59 4.64 1.56", "S 1.59 4.64 -1.56", "Mo -1.65 -2.74 0.00", "S 0.00 -3.62 1.54", "S 0.00 -3.62 -1.54", "Mo 1.65 -2.74 0.00", "S 3.22 -3.70 1.56", "S 3.22 -3.70 -1.56", "Mo -3.20 -0.06 0.00", "S -1.72 -0.99 1.58", "S -1.72 -0.99 -1.59"], "top_of_the_path": ["He 0.01 0.00 1.66", "Mo 3.22 -0.06 0.07", "S 4.88 -0.96 1.56", "S 4.77 -0.93 -1.56", "S -3.16 1.83 1.60", "S -3.10 1.79 -1.49", "S 1.94 -1.12 1.74", "S 1.60 -0.92 -1.41", "Mo -1.56 2.82 0.07", "S 0.00 2.24 1.74", "S 0.00 1.84 -1.41", "Mo 1.56 2.82 0.07", "S 3.16 1.82 1.60", "S 3.10 1.79 -1.49", "S 1.61 4.70 1.56", "S 1.58 4.59 -1.56", "Mo -1.67 -2.76 0.07", "S 0.00 -3.65 1.59", "S 0.00 -3.58 -1.49", "Mo 1.67 -2.76 0.07", "S 3.27 -3.75 1.56", "S 3.19 -3.67 -1.56", "Mo -3.22 -0.06 0.07", "S -1.94 -1.11 1.74", "S -1.60 -0.92 -1.42"]}, "run_times": ["r²SCAN+rVV10 relaxations of the perfect sheet's unit in VASP, at eight lattice constants (3 atoms): 1,317 s on 8 vCPUs (AMD EPYC).", "r²SCAN+rVV10 relaxation in VASP, with any trials of other spin states, 6 runs (80 to 81 atoms): 993 to 10,074 s each on 32 vCPUs (AMD EPYC).", "a search for resting places and paths, by the learned potential PET-MAD-S 1.6 (81 atoms): 666 s on 8 vCPUs (AMD EPYC).", "r²SCAN+rVV10 relaxation of one image across its path, in VASP, 19 runs (81 atoms): 488 to 1,513 s each on 16 vCPUs (AMD EPYC, Intel Xeon).", "r²SCAN+rVV10 search for a saddle in VASP, with the guest's vibrations and any trials of other spin states there (81 atoms): 2,857 s on 32 vCPUs (AMD EPYC).", "single points in VASP, with any trials of other spin states, by r²SCAN+rVV10, rev-vdW-DF2, RPBE+D3(0), 4 runs (80 to 81 atoms): 4,684 to 10,937 s each on 16 vCPUs (AMD EPYC).", "single points in VASP, with any trials of other spin states, by r²SCAN+rVV10, HSE06+D3(BJ), 4 runs (80 to 81 atoms): 2,352 to 9,943 s each on 32 vCPUs (AMD EPYC, Intel Xeon).", "single points in VASP, with any trials of other spin states, by r²SCAN+rVV10, HSE06+D3(BJ), 4 runs (1 atoms): 149 to 188 s each on 8 vCPUs (AMD EPYC).", "single points in VASP, with any trials of other spin states, by r²SCAN+rVV10 (80 atoms): 2,825 s on 16 vCPUs (AMD EPYC).", "single points in VASP, with any trials of other spin states, by r²SCAN+rVV10, rev-vdW-DF2, RPBE+D3(0) (1 atoms): 272 s on 8 vCPUs (AMD EPYC).", "single points in VASP, with any trials of other spin states, by r²SCAN+rVV10 (1 atoms): 49 s on 8 vCPUs (AMD EPYC)."]}